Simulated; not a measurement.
{"step": "CCHCO* → CCHC* + O*", "face": "Ir(211)", "about": "Part of a network of reactions for the thermal atomic layer deposition of Ir on itself. The slab was cut from the crystal at rev-vdW-DF2's lattice (a = 3.859 Å), and is 8.5 Å thick, with its lowest 50% of atoms held. It has (111) terraces three atoms wide, between (100) steps. In rev-vdW-DF2's tests of this slab with Cl, CO and an adatom, a finer k-mesh than the energies' moved an energy of adsorption by up to 0.008 eV (0.4%), a wider cell (where the site was the same) by 0.009 eV (0.5%), and more held layers by 0.02 eV (1.2%), where the percentages are of those energies' mean size.", "method": "Plane-wave PAW DFT in our DFT code. rev-vdW-DF2 made the structures and vibrations, from starts that learned potentials proposed, and r²SCAN+rVV10, optB88-vdW and RPBE are single points on those structures. optB88-vdW is close kin to rev-vdW-DF2, so their agreement shows little, and RPBE has no dispersion, so it binds large fragments too weakly. A star marks what is adsorbed. Each fragment is alone in its cell on a clean face, where a film that grows is crowded and rough. Energies are electronic, with no zero-point energy unless they say so. The slab is Ir72, with its lowest 36 atoms held, in a cell of 1.09 nm² by 25 Å, with a dipole correction. Its k-mesh is 2×2 shifted for structures and 3×3 shifted for energies, which are extrapolated from a Gaussian smearing of 0.2 eV. Each energy had a search for lower electronic states. rev-vdW-DF2's also tested for a magnet, and the other methods have spin only where it found one. Wavenumbers are with the slab held still, so by the reduced mass the stretch of a bond to one of its atoms is too low, by up to about half where that atom is much the lighter. Reactants and products are each at their lowest found, and apart, from runs that aren't among those timed here. Atoms count as bonded within 1.22 times the sum of their covalent radii plus 0.1 Å, and hollows of different stacking aren't told apart.", "search": "The learned potential PET-MAD began 18 scans and 40 guesses with the bonds half made, and refined the lowest, which it also tried at 24 other places. Another learned potential climbed from 32 copies of the lowest tops. DFT tried 2 of the lowest paths, and a lower one may exist. Moves between sites and conformers are taken to be faster than the step. One calculator jumped between all these structures, which is the likely cause of any warning on its trajectory's energy.", "known_errors": ["Against 15 barriers of small molecules on Ru, Rh, Ir and NiAl, derived from measurements (three are those of functionals that match molecular beams, one of them RPBE), the mean absolute error was 0.41 eV (46% of the mean size) in rev-vdW-DF2, 0.50 (55%) in r²SCAN+rVV10, 0.35 (39%) in optB88-vdW and 0.16 (18%) in RPBE. On average rev-vdW-DF2 put the 7 from the gas 0.56 eV (77%) too low, the 5 splittings on the surface 0.29 eV (31%) too low and the 3 recombinations 0.28 eV (22%) too high. In rev-vdW-DF2, 29 differences between them of over 0.2 eV (0.87 on average) were 58% off, and 86% had the right sign. So rev-vdW-DF2 missed our pass mark (0.2 eV and 25%, with differences under 50% off and 85% right in sign). RPBE met it. Trends between faces are barely tested. No measured case had a halogen, a precursor or a large ligand, or was on Mo or a silicide.", "A random 162 steps were searched again on PET-MAD alone, about three times as hard and from another seed. In rev-vdW-DF2 its top was over 0.1 eV lower (about 14% of a typical barrier) in 24, and that much higher in 11. Only 10 of the lower ones were converged saddles that lead to the products, and those were at most 0.5 eV lower.", "As a test of the program alone, VASP made r²SCAN+rVV10 single points on the same structures for 1099 steps of smaller fragments without spin. Its barriers differed from our DFT code's by a mean 0.004 eV (0.6% of their mean size), and by at most 0.03."], "outcome": "The top is a saddle that was converged on DFT's forces, with a negative curvature along its mode. DFT relaxations from its two sides gave the structures before and after it. Those could stop at 0.05 eV/Å, so either may be a shelf and no true minimum.", "top_above_the_reactants_eV": {"rev-vdW-DF2": 1.64, "r²SCAN+rVV10": 1.61, "optB88-vdW": 1.7, "RPBE": 1.94, "range": "0.33 eV, 19% of their mean size (0.09 eV without RPBE)"}, "reaction_energy_eV": {"rev-vdW-DF2": -0.07, "r²SCAN+rVV10": -0.22, "optB88-vdW": -0.06, "RPBE": 0.1, "range": "0.32 eV, 284% of their mean size (0.16 eV without RPBE)", "signs": "differ, but only by RPBE's"}, "rates": {"about": "By transition-state theory, at kT/h over the highest in free energy of the top and the two sides, with no tunnelling, diffusion or count of equivalent paths. Where two fragments meet, a constant is per site, and is to be multiplied by both coverages. The adsorbate's atoms vibrate harmonically on a rigid slab, with imaginary modes and those under 50 cm⁻¹ raised to that, which understates the entropy of what is loosely bound.", "°C": [200, 300, 400], "forward": {"rev-vdW-DF2_zero_point_change_to_the_top_eV": -0.05, "rev-vdW-DF2_prefactor_over_the_top_at_300_°C_per_s": "1.1e+12", "log10_rate_constant_per_s": {"rev-vdW-DF2": [-4.8, -1.8, 0.2], "r²SCAN+rVV10": [-4.6, -1.7, 0.4], "optB88-vdW": [-5.5, -2.4, -0.2], "RPBE": [-8.1, -4.6, -2.1], "range": [3.5, 2.9, 2.5], "range_without_RPBE": [0.9, 0.7, 0.6]}}, "backward": {"rev-vdW-DF2_zero_point_change_to_the_top_eV": -0.02, "rev-vdW-DF2_prefactor_over_the_top_at_300_°C_per_s": "3.7e+12", "log10_rate_constant_per_s": {"rev-vdW-DF2": [-5.4, -2.3, -0.1], "r²SCAN+rVV10": [-6.8, -3.4, -1.0], "optB88-vdW": [-6.0, -2.7, -0.5], "RPBE": [-6.8, -3.4, -1.0], "range": [1.4, 1.1, 0.9], "range_without_RPBE": [1.4, 1.1, 0.9]}}}, "in_rev-vdW-DF2": {"apart": {"CCHCO*": "C to 3 Ir; C to 1 Ir (×2)", "CCHC*": "C to 2 Ir; C to 1 Ir; C to 3 Ir", "O*": "O to 2 Ir"}, "along_the_path": {"before": {"eV_against_the_top_on_the_structures_mesh": -1.13, "parting_C4–O5_Å": 1.26, "bonded": "C to 3 Ir; C to 1 Ir (×2); O to 1 Ir"}, "top": {"eV_against_the_top_on_the_structures_mesh": 0.0, "parting_C4–O5_Å": 1.92, "bonded": "C to 3 Ir (×2); C to 1 Ir; O to 2 Ir"}, "after": {"eV_against_the_top_on_the_structures_mesh": -0.42, "parting_C4–O5_Å": 2.91, "bonded": "C to 3 Ir (×2); C to 1 Ir; O to 2 Ir"}}, "at_the_top": {"bonds_to_the_slab_Å": {"C1–Ir(s)": [1.99, 2.11, 2.13], "C2–Ir(s)": [2.15], "C4–Ir(s)": [2.0, 2.11, 2.26], "O5–Ir(s)": [2.0, 2.0]}, "own_bonds_Å": {"C1–C2": 1.46, "C2–H3": 1.09, "C2–C4": 1.47}, "bader_charge_e": -1.21, "bader_charges_e": {"C1": -0.36, "C2": -0.04, "H3": 0.1, "C4": -0.16, "O5": -0.75}, "work_function_eV": {"clean": 5.53, "with_it": 5.38}, "d_band_centre_of_the_bonded_atoms_when_clean_eV": -2.1, "largest_move_of_a_slab_atom_Å": 0.19, "wavenumbers_cm-1": "401i 294 330 379 391 453 505 523 541 614 836 1046 1089 1192 3059", "structure_Å": "C1 0.00 0.00 0.80; C2 -1.41 -0.09 1.18; H3 -1.82 0.42 2.06; C4 -2.27 -0.83 0.24; O5 -3.44 -2.06 1.15; Ir(s) -1.20 0.92 -0.70; Ir(s) 0.97 -1.01 -0.61; Ir(s) 1.26 1.53 0.07; Ir(s) -3.64 -0.07 -1.17; Ir(s) -1.53 -1.83 -1.32; Ir(s) -2.92 -3.66 0.07; Ir(s) -5.13 -1.81 0.10"}}, "run_times": ["a search for a fragment's poses with the learned potential PET-MAD (77 atoms): 463 s on 16 vCPUs (AMD EPYC).", "a search for a step's saddles with the learned potential PET-MAD (77 atoms): 775 s on 16 vCPUs (AMD EPYC).", "rev-vdW-DF2 search for a saddle and its ends in our DFT code, with the learned potential PET-MAD choosing the steps (77 atoms): 748 s on 16 vCPUs (AMD EPYC).", "rev-vdW-DF2 relaxation of a slab in our DFT code (72 atoms): 37 s on 16 vCPUs (AMD EPYC).", "rev-vdW-DF2 single point on a slab in our DFT code, with a search for lower electronic states, 3 runs (72 to 77 atoms): 23 to 401 s each on 16 vCPUs (AMD EPYC).", "r²SCAN+rVV10 single point on a slab in our DFT code, with a search for lower electronic states, 2 runs (72 to 77 atoms): 120 to 497 s each on 16 vCPUs (AMD EPYC, Intel Xeon).", "optB88-vdW single point on a slab in our DFT code, with a search for lower electronic states, 2 runs (72 to 77 atoms): 48 to 52 s each on 16 vCPUs (AMD EPYC).", "RPBE single point on a slab in our DFT code, with a search for lower electronic states, 2 runs (72 to 77 atoms): 37 to 74 s each on 16 vCPUs (AMD EPYC, Intel Xeon).", "searches for saddles and their ends with a learned potential, and not DFT (77 atoms): 24 s on one shared H100.", "rev-vdW-DF2 force constants of an adsorbate by finite differences in our DFT code (77 atoms): 581 s on 16 vCPUs (AMD EPYC)."]}